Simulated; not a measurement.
{"formula": "Na2TlHoBr6", "space_group": "R3", "property": "band gap", "method": {"name": "HSE06, without phonons or spin–orbit coupling, but for the values that name the coupling", "program": "our DFT code", "known_error": "In our tests on ten halides of Tl or Pb, HSE06 without spin–orbit coupling missed the measured gap by 0.3 eV on average, either way."}, "notes": ["HSE06's band edges were sought on its k-mesh, at points where the ground state's bands lie at or near their edges, and where its own levels pointed to a narrower gap. So a place that symmetry doesn't fix is usually taken from those bands, and is only rough.", "Real 4f levels can lie within the gap, and absorb light below it.", "In our tests on five halides of Tl or Pb, HSE06's gap with the coupling was 0.4 to 1.0 eV narrower than the measured one.", "Coordinates of k are in the reciprocal axes of the conventional cell.", "The remaining notes are on the crystal's structure and ground state.", "Ho is calculated as trivalent, with its 4f electrons held in the core, so their moment and levels are left out. Its PAW file is pslibrary's, regenerated with an added f projector that was set by agreement with VASP.", "The ground state's values with spin–orbit coupling are our DFT code's without it, plus the changes that VASP finds in r²SCAN, since our DFT code can't add it with our PAW files that hold 4f electrons in the core."], "caution": "The crystal's structure or ground state is in some doubt; see the notes after the results.", "values": {"band_gap_eV": 4.89, "gap_type": "indirect, but nearly direct", "valence_top_at": "zone-boundary point k = (0, 0, 1.5)", "conduction_bottom_at": "near k = (0.43, 0.14, 0.5)", "least_direct_gap_eV": 4.92, "least_direct_gap_at": "zone-boundary point k = (0, 0, 1.5)", "band_gap_with_spin_orbit_eV": 4.52, "least_direct_gap_with_spin_orbit_eV": 4.59}, "structure": {"cell": {"a": 7.406, "c": 20.262}, "sites": [["Na", "3a", 0, 0, 0], ["Na", "3a", 0, 0, 0.4822], ["Tl", "3a", 0, 0, 0.1943], ["Ho", "3a", 0, 0, 0.6737], ["Br", "9b", 0.0053, 0.321, 0.7462], ["Br", "9b", 0.0179, 0.6114, 0.2529]], "relaxed_in": "r²SCAN+rVV10", "starting_structure": "a calculated one from the Alexandria database"}, "ground_state": {"method": "r²SCAN+rVV10", "program": "our DFT code", "energy_above_hull_meV_per_atom": 20, "band_gap_eV": 4.32, "band_gap_with_spin_orbit_eV": 3.94, "magnetic_order_without_4f_moments": "none"}, "notes_on_the_results": {"notes": ["The gap with spin–orbit coupling is HSE06's, less the 0.37 eV that the coupling takes from the gap in VASP's r²SCAN on this structure. That is only an estimate, and may be too wide, since VASP's band edges weren't searched for. The least direct gap with it is estimated in the same way. The coupling can't be added in our DFT code, since our PAW files with 4f electrons in the core are only scalar-relativistic.", "The remaining notes are on the crystal's structure and ground state.", "The ground state's band edges weren't searched for again with spin–orbit coupling, so its gap with that may be too wide."]}, "run_times": {"this_property": ["Our DFT code, HSE06 single point with band energies (10 atoms, 16 k-points, bands at 4 k-points): 35 s on 16 vCPUs (AMD EPYC)."]}}